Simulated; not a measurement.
{"material": "AlN with Mg on 4.17% of the cation sites and Ti on 4.17% of the cation sites, stress-free", "series": ["Wurtzites with 2 Mg on cation sites and 2 Ti on cation sites, in a cell of 48 formula units, stress-free: the host changes", "AlN with 2 X on cation sites and 2 Ti on cation sites, in a cell of 48 formula units, stress-free: the element X changes", "AlN with 2 Mg on cation sites and 2 X on cation sites, in a cell of 48 formula units, stress-free: the element X changes", "AlN with n Mg on cation sites and n Ti on cation sites, in a cell of 48 formula units, stress-free: the number n changes"], "method": "Plane-wave PAW DFT in our DFT code, with static nuclei, in a neutral periodic cell of 48 formula units, Al44Mg2Ti2N48. Structures were searched with the learned potential PET-MAD, which also proposed the steps, and relaxed on r²SCAN+rVV10's forces at the k-point (¼, ¼, ¼). Values in r²SCAN, PBEsol and LDA are each relaxed again in that functional, on its own lattice, and HSE06's are single points on the r²SCAN+rVV10 structures. Energies, gaps and charges are taken on four k-points that include Γ, after a search for lower electronic states, which also tries spin in the main method, and in the others if the gap is narrow. A gap is between the last filled and the first empty level there, a defect's included. The smooth cutoff is centred at 570 eV, or 510 eV in HSE06. The cell's size and c/a are free, and it keeps its hexagonal or cubic shape. The cations are in one fixed quasi-random arrangement. Coordinations are Hoppe's effective ones, with their weighted bond lengths. The layered structure is the wurtzite's own cell, relaxed with each column's mean buckling held at zero, so it needn't be a minimum. Rock salt and zinc blende have a quasi-random arrangement of their own. Two cells' levels are lined up by the mean electrostatic potential at their N atoms. There is no vibrational, surface or interface energy.", "known_errors": ["The checks against measurements give mean differences, for r²SCAN+rVV10 unless another method is named. Our marks were set beforehand. A value's is in brackets, and changes between compositions or stresses have to be within 50% of their size, with 80% going the right way.", "The lattice constant a, against AlScN and GaScN films: 0.8% off on 13 values (mark 1%); the changes are 31% off; 9 of 9 go the right way. This met our marks.", "The ratio c/a, against AlScN, AlBN, GaScN and ZnMgO films: 0.9% off on 20 values (mark 1.5%); the changes are 33% off; 12 of 12 go the right way. This met our marks.", "The HSE06 gap, against AlScN, AlBN, AlYN and ZnMgO films: 12% off on 13 values (mark 10%); the changes are 39% off; 7 of 8 go the right way. This missed our marks.", "The dopant's share past which rock salt is lower than wurtzite, against where it first appears in films: 33% off on 4 values (mark 25%). This missed our marks. It's 49% against 35 to 40% in AlScN, 37% against 58% in ZnMgO, and 19% against 30% in AlCrN.", "Other dopants weren't checked, nor the effects of vacancies or strain.", "VASP's r²SCAN+rVV10 differs by 1% on 7 energies (of 339 meV per formula unit on average).", "In undoped crystals, on 33 energies (of 350 meV per formula unit on average), the differences from the RPA are 3% for r²SCAN+rVV10, 5% for r²SCAN, 9% for PBEsol, 6% for LDA and 4% for HSE06.", "A doped cell's stress-free phases are searched twice, the second time harder. So a lower form may remain.", "Another quasi-random arrangement of the dopants changed 36 energies between phases by 5% on average, and 27 meV per formula unit at most."], "energy_over_the_wurtzite_phase_meV_per_formula_unit": {"layered hexagonal (held flat)": {"r²SCAN+rVV10": 175.9, "r²SCAN": 186.3, "PBEsol": 144.2, "LDA": 138.3, "HSE06": 175.7, "methods_agree_on_the_sign": "yes"}, "rock salt": {"r²SCAN+rVV10": 254.9, "r²SCAN": 297.0, "PBEsol": 167.4, "LDA": 150.0, "HSE06": 249.1, "methods_agree_on_the_sign": "yes"}, "zinc blende": {"r²SCAN+rVV10": 62.0, "r²SCAN": 62.2, "PBEsol": 57.5, "LDA": 58.5, "HSE06": 66.2, "methods_agree_on_the_sign": "yes"}}, "lowest_of_these": {"r²SCAN+rVV10": "wurtzite", "r²SCAN": "wurtzite", "PBEsol": "wurtzite", "LDA": "wurtzite", "HSE06": "wurtzite"}, "changes": {"from": "AlN, stress-free", "the layered hexagonal (held flat) phase's energy over the wurtzite phase's, in meV per formula unit": {"r²SCAN+rVV10": -41.5, "r²SCAN": -41.1, "PBEsol": -40.5, "LDA": -42.9, "HSE06": -40.2, "methods_agree_on_the_sign": "yes"}, "the rock salt phase's energy over the wurtzite phase's, in meV per formula unit": {"r²SCAN+rVV10": -46.0, "r²SCAN": -45.2, "PBEsol": -41.3, "LDA": -44.0, "HSE06": -41.3, "methods_agree_on_the_sign": "yes"}, "the zinc blende phase's energy over the wurtzite phase's, in meV per formula unit": {"r²SCAN+rVV10": 14.1, "r²SCAN": 13.9, "PBEsol": 13.0, "LDA": 13.4, "HSE06": 13.9, "methods_agree_on_the_sign": "yes"}, "the wurtzite phase's gap, in eV": {"r²SCAN+rVV10": -1.58, "r²SCAN": -1.59, "PBEsol": -1.2, "LDA": -1.5, "HSE06": -1.24, "methods_agree_on_the_sign": "yes"}, "the wurtzite phase's last filled and first empty levels, in eV": {"HSE06": [0.21, -1.04]}}, "phases": {"wurtzite": {"search": "PET-MAD relaxed 51 starts, of which 51 kept this phase, and r²SCAN+rVV10 refined 2.", "r²SCAN+rVV10": {"a_A": 3.124, "c_A": 4.98, "c_over_a": 1.594, "mean_u": 0.3828, "least_and_most_buckling_of_a_column_A": [0.5, 0.61], "volume_per_cation_site_A3": 21.04, "by_element": {"Al": {"coordination": 4.0, "bond_A": 1.89, "bader_charge_e": 2.5}, "Mg": {"coordination": 4.0, "bond_A": 2.036, "bader_charge_e": 1.69}, "Ti": {"coordination": 4.0, "bond_A": 1.919, "bader_charge_e": 2.05}, "N": {"coordination": 4.0, "bond_A": 1.895, "bader_charge_e": -2.45}}}, "r²SCAN": {"a_A": 3.127, "c_A": 4.988}, "PBEsol": {"a_A": 3.133, "c_A": 4.989}, "LDA": {"a_A": 3.108, "c_A": 4.948}, "gap_eV": {"r²SCAN+rVV10": 3.31, "r²SCAN": 3.31, "PBEsol": 2.91, "LDA": 2.92, "HSE06": 4.39}}, "layered hexagonal (held flat)": {"r²SCAN+rVV10": {"a_A": 3.308, "c_A": 4.146, "c_over_a": 1.253, "mean_u": 0.5, "least_and_most_buckling_of_a_column_A": [0.0, 0.0], "volume_per_cation_site_A3": 19.65, "by_element": {"Al": {"coordination": 4.7, "bond_A": 1.948, "bader_charge_e": 2.53}, "Mg": {"coordination": 4.9, "bond_A": 2.064, "bader_charge_e": 1.71}, "Ti": {"coordination": 4.8, "bond_A": 1.979, "bader_charge_e": 2.07}, "N": {"coordination": 4.7, "bond_A": 1.953, "bader_charge_e": -2.47}}}, "r²SCAN": {"a_A": 3.311, "c_A": 4.152}, "PBEsol": {"a_A": 3.319, "c_A": 4.152}, "LDA": {"a_A": 3.294, "c_A": 4.112}, "gap_eV": {"r²SCAN+rVV10": 2.1, "r²SCAN": 2.1, "PBEsol": 1.77, "LDA": 1.77, "HSE06": 3.09}, "last_filled_and_first_empty_levels'_shifts_from_the_wurtzite_phase_eV": {"HSE06": [1.05, -0.25]}}, "rock salt": {"search": "PET-MAD relaxed 51 starts, of which 51 kept this phase, and r²SCAN+rVV10 refined 2.", "r²SCAN+rVV10": {"a_A": 4.056, "volume_per_cation_site_A3": 16.68, "by_element": {"Al": {"coordination": 6.0, "bond_A": 2.022, "bader_charge_e": 2.54}, "Ti": {"coordination": 5.9, "bond_A": 2.044, "bader_charge_e": 2.12}, "Mg": {"coordination": 6.0, "bond_A": 2.108, "bader_charge_e": 1.71}, "N": {"coordination": 6.0, "bond_A": 2.026, "bader_charge_e": -2.49}}}, "r²SCAN": {"a_A": 4.061}, "PBEsol": {"a_A": 4.066}, "LDA": {"a_A": 4.031}, "gap_eV": {"r²SCAN+rVV10": 2.0, "r²SCAN": 2.0, "PBEsol": 1.64, "LDA": 1.62, "HSE06": 2.93}, "last_filled_and_first_empty_levels'_shifts_from_the_wurtzite_phase_eV": {"HSE06": [0.77, -0.68]}}, "zinc blende": {"search": "PET-MAD relaxed 51 starts, of which 51 kept this phase, and r²SCAN+rVV10 refined 2.", "r²SCAN+rVV10": {"a_A": 4.388, "volume_per_cation_site_A3": 21.12, "by_element": {"Al": {"coordination": 4.0, "bond_A": 1.892, "bader_charge_e": 2.49}, "Ti": {"coordination": 4.0, "bond_A": 1.916, "bader_charge_e": 2.03}, "Mg": {"coordination": 4.0, "bond_A": 2.029, "bader_charge_e": 1.69}, "N": {"coordination": 4.0, "bond_A": 1.897, "bader_charge_e": -2.44}}}, "r²SCAN": {"a_A": 4.393}, "PBEsol": {"a_A": 4.398}, "LDA": {"a_A": 4.363}, "gap_eV": {"r²SCAN+rVV10": 2.61, "r²SCAN": 2.63, "PBEsol": 2.12, "LDA": 2.13, "HSE06": 3.35}, "last_filled_and_first_empty_levels'_shifts_from_the_wurtzite_phase_eV": {"HSE06": [0.54, -0.49]}}}, "r²SCAN+rVV10_structure_of_the_wurtzite_phase": {"cell_A": [[9.371, 0.0, 0.0], [0.0, 10.821, 0.0], [0.0, 0.0, 9.961]], "fractional_positions": {"Al": "0.0000 0.0008 0.0000; 0.1668 0.2498 0.9991; 0.0005 0.1666 0.2501; 0.1642 0.4151 0.2476; 0.0003 0.9995 0.5002; 0.1667 0.2478 0.5009; 0.0000 0.1668 0.7499; 0.1641 0.4157 0.7507; 0.9997 0.4998 0.9992; 0.1657 0.7502 0.9995; 0.0030 0.6656 0.2516; 0.1651 0.9170 0.2507; 0.9960 0.4999 0.5030; 0.1620 0.7533 0.5017; 0.9998 0.6663 0.7501; 0.1663 0.9179 0.7523; 0.3329 0.0003 0.9986; 0.5002 0.2499 0.0006; 0.3325 0.1676 0.2503; 0.4994 0.4128 0.2469; 0.5000 0.2456 0.5013; 0.3345 0.1639 0.7509; 0.3338 0.4996 0.0023; 0.4991 0.7505 0.9958; 0.3298 0.6680 0.2486; 0.5004 0.9202 0.2513; 0.5017 0.7541 0.5023; 0.3312 0.6697 0.7497; 0.4993 0.9182 0.7513; 0.6672 0.0004 0.9996; 0.8332 0.2491 0.9993; 0.6673 0.1659 0.2503; 0.8367 0.4135 0.2508; 0.6675 0.9991 0.5007; 0.8333 0.2482 0.5009; 0.6656 0.1649 0.7493; 0.8335 0.4165 0.7503; 0.6665 0.4984 0.9974; 0.8351 0.7515 0.9967; 0.8346 0.9210 0.2518; 0.6719 0.4983 0.5033; 0.8360 0.7526 0.5017; 0.6690 0.6670 0.7503; 0.8343 0.9180 0.7501", "Mg": "0.3327 0.0008 0.4993; 0.5016 0.4147 0.7496", "Ti": "0.3318 0.5002 0.4956; 0.6672 0.6675 0.2466", "N": "0.9995 0.0013 0.1900; 0.1652 0.2506 0.1894; 0.9997 0.1664 0.4411; 0.1602 0.4165 0.4396; 0.9999 0.0008 0.6917; 0.1667 0.2503 0.6919; 0.0000 0.1670 0.9407; 0.1671 0.4176 0.9418; 0.9994 0.5004 0.1906; 0.1658 0.7493 0.1900; 0.9984 0.6645 0.4420; 0.1546 0.9113 0.4367; 0.9998 0.4996 0.6925; 0.1646 0.7513 0.6921; 0.9996 0.6662 0.9412; 0.1648 0.9158 0.9439; 0.3327 0.9999 0.1916; 0.5013 0.2479 0.1916; 0.3321 0.1793 0.4358; 0.5059 0.4165 0.4408; 0.3320 0.9977 0.7048; 0.5000 0.2381 0.6876; 0.3332 0.1677 0.9434; 0.4994 0.4173 0.9552; 0.3321 0.5005 0.1968; 0.4966 0.7506 0.1890; 0.3331 0.6716 0.4402; 0.5119 0.9116 0.4369; 0.3213 0.5064 0.6835; 0.5007 0.7494 0.6925; 0.3326 0.6662 0.9412; 0.5013 0.9161 0.9433; 0.6679 0.9999 0.1899; 0.8337 0.2494 0.1906; 0.6684 0.1655 0.4402; 0.8343 0.4148 0.4403; 0.6681 0.9979 0.6919; 0.8332 0.2499 0.6916; 0.6670 0.1664 0.9411; 0.8337 0.4162 0.9420; 0.6689 0.4979 0.1923; 0.8373 0.7522 0.1906; 0.6682 0.6659 0.4397; 0.8338 0.9169 0.4414; 0.6784 0.5063 0.6886; 0.8346 0.7517 0.6919; 0.6676 0.6669 0.9443; 0.8339 0.9170 0.9413"}}, "run_times": ["one phase's search with PET-MAD, and its r²SCAN+rVV10 relaxations in our DFT code, 6 runs (96 atoms): 125 to 208 s each on 8 vCPUs (AMD EPYC).", "one route's r²SCAN+rVV10 relaxations and elastic bands in our DFT code, with starts and steps from PET-MAD (96 atoms): 887 s on 8 vCPUs (AMD EPYC).", "r²SCAN+rVV10 single points in our DFT code, with a search for lower electronic states and Bader charges (96 atoms): 321 s on 16 vCPUs (AMD EPYC).", "the phases, bands and saddle relaxed again in r²SCAN, in our DFT code, with steps from PET-MAD (96 atoms): 441 s on 8 vCPUs (AMD EPYC).", "r²SCAN single points in our DFT code, with a search for lower electronic states (96 atoms): 171 s on 16 vCPUs (AMD EPYC).", "the phases, bands and saddle relaxed again in PBEsol, in our DFT code, with steps from PET-MAD (96 atoms): 337 s on 8 vCPUs (AMD EPYC).", "PBEsol single points in our DFT code, with a search for lower electronic states (96 atoms): 50 s on 16 vCPUs (AMD EPYC).", "the phases, bands and saddle relaxed again in LDA, in our DFT code, with steps from PET-MAD (96 atoms): 400 s on 8 vCPUs (AMD EPYC).", "LDA single points in our DFT code, with a search for lower electronic states (96 atoms): 40 s on 16 vCPUs (AMD EPYC).", "HSE06 single points in our DFT code, with a search for lower electronic states (96 atoms): 39 s on one H200."]}